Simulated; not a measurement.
{"series": "Capture at the levels of In_Ga–v_Ga in wurtzite GaN", "what_changes": "the charge", "about": "These values are gathered from the members' own records, and the series may have further members that aren't given here. A pair of members is compared in the methods that have both. The methods disagree on it if two put it in opposite orders, each by more than any stated margin, and it's otherwise too close to tell if one is within that margin. Signs are counted likewise. A percentage is null where the mean size is within the margin. Agreement between methods doesn't show that they're right.", "quantities": [{"quantity": "the level above the valence band, in eV", "methods_and_checks": ["DFT, in supercells of 120 to 224 sites, with the screened hybrid HSE06, r²SCAN with 1/ε∞ of exact exchange (DD-r²SCAN), the middle-range hybrid HISS and plain r²SCAN. Each has its own band edges and its own curves, along the line between the two charges' minima. A small v is a vacancy. HSE06's levels passed their lab check, missing 55 measured ones, mostly in Si, Ge and GaN, by 0.13 eV on average (10% of the gap), while HISS's and r²SCAN's failed it. HSE06's differences within a host missed by 0.14 eV, nearly their own mean size, its only three in oxides were about 0.4 eV too shallow, and no gate oxide or silicon nitride was checked."], "members": [{"member": "(+1/0)", "note": "Its own record has further notes. The search for starts, in HSE06 or r²SCAN, met a state well under its own lowest In_Ga–v_Ga(+1), at this charge or another, in which the host had rearranged further or another defect had formed. That state wasn't taken as a start.", "HSE06": 0.67, "HISS": 1.23, "r²SCAN": 0.02}, {"member": "(0/-1)", "note": "Its own record has further notes.", "HSE06": 1.36, "DD-r²SCAN": 1.65, "HISS": 1.79, "r²SCAN": 0.9}, {"member": "(-1/-2)", "note": "Its own record has further notes.", "HSE06": 1.87, "DD-r²SCAN": 2.16, "HISS": 2.3}, {"member": "(-2/-3)", "HSE06": 2.25, "DD-r²SCAN": 2.55, "HISS": 2.68}]}, {"quantity": "the mean of the two charges' relaxation energies, in eV", "methods_and_checks": ["DFT, in supercells of 120 to 224 sites, with the screened hybrid HSE06, r²SCAN with 1/ε∞ of exact exchange (DD-r²SCAN), the middle-range hybrid HISS and plain r²SCAN. Each has its own band edges and its own curves, along the line between the two charges' minima. A small v is a vacancy. These missed their lab check: 20 in HSE06, mostly in GaN, were too large by 0.17 eV on average (53% of their mean), as an offset and not a factor, though changes within a host were good to 28%."], "members": [{"member": "(+1/0)", "note": "Its own record has further notes. In HSE06, DD-r²SCAN and HISS In_Ga–v_Ga(0) changes its electronic state on the way to the conduction band, probably as its remaining hole hops to the carrier's atom.", "HISS": 0.63, "r²SCAN": 0.29}, {"member": "(0/-1)", "note": "Its own record has further notes.", "HSE06": 0.52, "DD-r²SCAN": 0.59, "HISS": 0.72, "r²SCAN": 0.4}, {"member": "(-1/-2)", "note": "Its own record has further notes.", "HSE06": 0.55, "DD-r²SCAN": 0.61, "HISS": 0.71}, {"member": "(-2/-3)", "HSE06": 0.57, "DD-r²SCAN": 0.61, "HISS": 0.68, "r²SCAN": 0.39}]}, {"quantity": "the classical barrier to capturing an electron, in eV, where the level is in the gap and the curves give one under 2.5", "methods_and_checks": ["DFT, in supercells of 120 to 224 sites, with the screened hybrid HSE06, r²SCAN with 1/ε∞ of exact exchange (DD-r²SCAN), the middle-range hybrid HISS and plain r²SCAN. Each has its own band edges and its own curves, along the line between the two charges' minima. A small v is a vacancy. These missed their lab check: half of 16 in HSE06 were 0.12 to 2.3 eV where the measured activation energy is under 0.09, so a high one doesn't show that the real capture is slow."], "members": [{"member": "(+1/0)", "note": "Its own record has further notes. HSE06's is 1.8 to over 2.5, by whether the extension is straight or follows the carrier's eigenvalue, whose 1.8 is usually the nearer. In HSE06 In_Ga–v_Ga(0) changes its electronic state on the way to the conduction band, probably as its remaining hole hops to the carrier's atom."}, {"member": "(0/-1)", "note": "Its own record has further notes. HSE06's is 0.7 to 1.4, by where the extension begins. DD-r²SCAN's, HISS's and r²SCAN's rest on an extended curve. In HSE06 the range of the electron's barrier includes an extension from a point at which two orbitals seem to mix, which tends to be too high."}, {"member": "(-1/-2)", "note": "Its own record has further notes. HSE06's, DD-r²SCAN's and HISS's rest on an extended curve. In r²SCAN the carrier moves to other atoms on the way to the conduction band, and the curves follow it."}, {"member": "(-2/-3)", "HSE06": 0.05, "DD-r²SCAN": 0.09, "r²SCAN": 0.01}]}, {"quantity": "the classical barrier to capturing a hole, in eV, where the level is in the gap and the curves give one under 2.5", "methods_and_checks": ["DFT, in supercells of 120 to 224 sites, with the screened hybrid HSE06, r²SCAN with 1/ε∞ of exact exchange (DD-r²SCAN), the middle-range hybrid HISS and plain r²SCAN. Each has its own band edges and its own curves, along the line between the two charges' minima. A small v is a vacancy. These missed their lab check: half of 16 in HSE06 were 0.12 to 2.3 eV where the measured activation energy is under 0.09, so a high one doesn't show that the real capture is slow."], "members": [{"member": "(+1/0)", "note": "Its own record has further notes. HSE06's rests on an extended curve.", "HSE06": 0.02, "DD-r²SCAN": 0.08, "r²SCAN": 0.06}, {"member": "(0/-1)", "note": "Its own record has further notes. HSE06's and HISS's rest on an extended curve."}, {"member": "(-1/-2)", "note": "Its own record has further notes. HSE06's, DD-r²SCAN's, HISS's and r²SCAN's rest on an extended curve."}, {"member": "(-2/-3)", "note": "HSE06's, DD-r²SCAN's and HISS's rest on an extended curve."}]}]}